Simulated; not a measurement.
{"formula": "CaGe2O5", "space_group": "Pbam", "property": "point defect", "of": {"defect": "Li on Ca's site"}, "method": {"name": "HSE06 supercell at one k-point, with the atoms held where r²SCAN left them after a search in PBEsol, and corrected for its size", "program": "VASP 6.6.1, with our DFT code for the band gap and the permittivities, and pydefect 0.10.1 for the correction", "known_error": "Only two deep acceptors' levels were checked, which were 0.06 and 0.13 eV deeper than measured; it binds localised holes less deeply than our study in r²SCAN, by up to 2 eV in the widest gaps."}, "notes": ["Charges from +1 to −1 were calculated, in a supercell of 128 atoms whose images lie 11.4 Å apart. There, at one mean-value k-point, away from Γ, VASP relaxed eight defect structures with PBEsol, and then, with r²SCAN, the best at each charge that the defect held. A relaxation stops, often at its first step in the second functional, once it is predicted to gain under 4 meV more in the first or 8 meV in the second, and that gain is counted. One that runs out of steps may have up to 50 meV left. The size correction (after Kumagai and Oba) uses a static permittivity of 9.2 to 10.8 by axis.", "Only the nearest neighbours are listed, so longer bonds may be left out.", "The remaining notes are on the crystal's structure and ground state.", "The measured crystal that matches it was made under high pressure, and may be only metastable at normal pressure.", "The gap in r²SCAN is typically 20 to 30% too narrow, by our tests."], "caution": "Some of these results are doubtful; see the notes after them.", "values": {"host_band_gap_eV": 4.88, "stable_charges": [0, -1], "further_charges_may_be_stable": true, "transition_levels": [{"charges": "0/-1", "above_valence_band_eV": 1.1, "below_conduction_band_eV": 3.77}]}, "structure": {"cell": {"a": 7.314, "b": 8.294, "c": 5.722}, "sites": [["Ca", "4g", 0.1352, 0.3337, 0], ["Ge", "4e", 0, 0, 0.2466], ["Ge", "4h", 0.1086, 0.6458, 0.5], ["O", "4f", 0, 0.5, 0.2918], ["O", "4g", 0.1573, 0.0552, 0], ["O", "4h", 0.1567, 0.0719, 0.5], ["O", "8i", 0.1057, 0.7926, 0.2602]], "relaxed_in": "r²SCAN", "starting_structure": "a measured one from the Crystallography Open Database"}, "ground_state": {"method": "r²SCAN", "program": "our DFT code", "energy_above_hull_meV_per_atom": 0, "magnetic_order": "none"}, "notes_on_the_results": {"notes": ["VASP then ran HSE06 on three of the defect's structures and on the perfect cell, with the atoms held. Those are the states that were stable in r²SCAN or might become so, and the hybrid hasn't tested any other charge. The valence-band top is the perfect cell's highest level, moved by r²SCAN's step from its k-point to the true top, and the gap of 4.9 eV is HSE06's by our DFT code.", "As the Fermi level rises through the gap, the defect's charge goes from 0 to −1. (0/−1) lies 1.10 eV above the valence-band top and 3.77 eV below the conduction-band bottom. No positive state was found to be stable in the gap (but no starting structure put a second hole into the first one's distortion).", "Counting from the valence-band top, the study from r²SCAN's energies, in the same gap, has (0/−1) at 1.65 eV. That study's energy at a charge of 0 isn't plain r²SCAN's, whose self-interaction tends to spread a carrier. The trapped hole's energy is taken from its orbital, as calculated in the same structure without that carrier.", "At a charge of −1, it has 6 O at 2.13 to 2.52 Å, where Ca had 8 O at 2.32 to 2.53 Å (of which 2 O are now 3.02 Å away), and lies 0.4 Å off the site. At a charge of 0, with one unpaired electron and 75% of the atoms' spin on one O, it has 6 O at 2.06 to 2.58 Å, where Ca had 8 O at 2.32 to 2.53 Å (of which 2 O are now 3.05 to 3.18 Å away), and lies 0.5 Å off the site.", "With self-interaction taken out, the study in r²SCAN traps a hole 1.65 eV from the valence-band top, at a charge of 0. Methods can differ by half an eV or more on such a carrier, even on one structure.", "HSE06 often makes so wide a gap too narrow, by a few tenths of an eV or, in the widest, by over 2 eV, so levels may lie further from one edge or both than is given, and one just inside the true gap may be missed."]}, "run_times": {"this_property": ["Our DFT code, r²SCAN single point (32 atoms, 24 k-points): 15 s on 4 vCPUs (AMD EPYC).", "Our DFT code, HSE06 single point with band energies (32 atoms, 16 k-points, bands at 1 k-point): 75 s on 16 vCPUs (AMD EPYC).", "Our DFT code, r²SCAN single point with band energies (32 atoms, 60 k-points, bands at 4 k-points): 20 s on 4 vCPUs (AMD EPYC).", "Our DFT code, r²SCAN DFPT Γ-point phonons, permittivity and Born charges with their ground state (32 atoms, 24 k-points, further k-points of its own for the field's response): 90 s on 16 vCPUs (AMD EPYC).", "pydefect, finite-size charge corrections, 18 runs: 2 to 4 s each on 4 vCPUs, summing to 45 s.", "Its runs, timed or not, include those on the perfect crystal, and the semilocal search for the defect's structures."]}}